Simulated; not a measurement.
{"formula": "Sr2AlMoO6", "space_group": "I4/mmm", "property": "magnetic ground state among collinear orders", "method": {"name": "r²SCAN+U (U = 2.7 eV on Mo)", "program": "dft", "known_error": "On oxides and halides with a U in our tests, it told rightly whether a magnet has a net moment or is an antiferromagnet in 158 of 184, missed measured ordered moments by 0.3 μB on average, and gave an order to 10 of 11 that really have none. Its competing phases and elements may have used one too. Put on one zero, their energies agreed within 0.13 meV per atom in nine of ten, but about one magnetic run in fifty ended in another state."}, "notes": ["The moments are spins alone, and a site's is that within a sphere whose radius is about 0.4 of its atom's shortest bond. That holds only a third to three quarters of a 4d or 5d ion's spin.", "A label such as O2 counts that element's sites, in the structure's order.", "The gap in r²SCAN+U may be too narrow, but a U on Mo or W can also open a gap in a crystal that is really a metal.", "A U can give moments to a compound with one d electron that really has none, as it does the metal SrVO₃, and VO₂, whose ions really pair."], "caution": "Some of these results are doubtful; see the notes after them.", "structure": {"cell": {"a": 5.529, "c": 7.614}, "sites": [["Sr", "4d", 0, 0.5, 0.25], ["Al", "2a", 0, 0, 0], ["Mo", "2b", 0, 0, 0.5], ["O", "4e", 0, 0, 0.2507], ["O", "8h", 0.2439, 0.2439, 0]], "relaxed_in": "r²SCAN+U (U = 2.7 eV on Mo)", "starting_structure": "a calculated one from the Alexandria database"}, "values": {"magnetic_order": "antiferromagnetic", "kind_of_order_is_decided_in_this_method": true, "net_moment_μB_per_formula_unit": 0.0, "site_moments_μB": {"Mo": [0.5, -0.5], "O2": [0.03, -0.03]}, "list_of_orders": [{"order": "the ground state's order (spins opposed in half of the Mo–Mo pairs at 5.44 Å, half at 5.48 Å, all at 5.50 Å and all at 5.52 Å)", "energy_meV_per_magnetic_atom": -8.7}, {"order": "spins opposed in half of the Mo–Mo pairs at 5.44 Å, half at 5.48 Å, half at 5.50 Å and all at 5.52 Å", "energy_meV_per_magnetic_atom": -5.5}, {"order": "spins opposed in half of the Mo–Mo pairs at 5.44 Å, half at 5.48 Å, none at 5.50 Å and all at 5.52 Å", "energy_meV_per_magnetic_atom": -2.8}, {"order": "spins opposed in none of the Mo–Mo pairs at 5.44 Å, all at 5.48 Å, all at 5.50 Å and none at 5.52 Å", "energy_meV_per_magnetic_atom": -1.9}, {"order": "spins opposed in all of the Mo–Mo pairs at 5.44 Å, none at 5.48 Å, all at 5.50 Å and none at 5.52 Å", "energy_meV_per_magnetic_atom": -0.3}, {"order": "parallel spins", "energy_meV_per_magnetic_atom": 0}]}, "ground_state": {"method": "r²SCAN+U", "program": "dft", "energy_above_hull_meV_per_atom": 0}, "notes_on_the_results": {"notes": ["By their coarse meshes of k-points, the list's energies can be several meV off.", "The crystal's relaxation began in space group C2/m with 10 atoms in the primitive cell, and ended within 0.03 Å of the higher symmetry of space group I4/mmm.", "Spins are opposed in half of the Mo–Mo pairs at 5.46 Å and in all at 5.53 Å. The spins form alternating (110) layers, 3.9 Å apart.", "This is the lowest state found from eight collinear starts. The list's distances and energies, per Mo, are from rougher runs with fewer k-points, on the structure relaxed from parallel spins. With the two compared states relaxed and with the full k-points, this state lies 19.5 meV per Mo below parallel spins. The list leaves out further states, from +5.6 up.", "This order ends lower than in the list, after a relaxation that shifts atoms by up to 0.06 Å.", "The electrons with a U may settle in several states, and this is the lowest that a search found in this cell."]}}